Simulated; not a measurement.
{"formula": "SnCl2", "space_group": "Pnma", "property": "an error bar on a formation energy", "method": {"name": "BEEF-vdW's ensemble, starting from the crystal as relaxed in r²SCAN+rVV10", "program": "VASP 6.6.1", "settings": {"compare": "elements"}, "run_in": "BEEF-vdW", "as_run": ["Energies in BEEF-vdW, by VASP. Each spread is one standard deviation over its ensemble of functionals, with the structures and densities held.", "The crystal was relaxed again in BEEF-vdW, and its volume grew by 18.5%."], "by_quantity": ["formation energy: BEEF-vdW, with its ensemble's spread"], "in_general": "The crystal, its elements and competing phases are relaxed in BEEF-vdW, a trained functional with an ensemble of variants (Wellendorff et al., 2012). Of our 124 nonmagnetic compounds, 65% had a measured enthalpy within one spread. BEEF-vdW's formation enthalpies were 0.18 eV per atom too shallow for insulators, 0.12 for carbides, nitrides and borides, and about right for intermetallics. The spread misses errors that all variants share, as in NiO. VASP gives the energies, their parts, forces and stresses, and ASE makes the ensemble's members from the parts. Our own scripts step the structures to their minima, take differences between phases, and work out the members' spread and shares."}, "notes": ["Energies in BEEF-vdW, by VASP. Each spread is one standard deviation over its ensemble of functionals, with the structures and densities held.", "It wasn't set against any competing phase."], "caution": "Some of these results are doubtful; see the notes after them.", "structure": {"cell": {"a": 7.828, "b": 4.315, "c": 9.305}, "sites": [["Sn", "4c", 0.2306, 0.25, 0.0708], ["Cl", "4c", 0.0226, 0.25, 0.848], ["Cl", "4c", 0.143, 0.25, 0.4222]], "relaxed_in": "r²SCAN+rVV10", "starting_structure": "a measured one from the Crystallography Open Database"}, "values": {"formation_energy_in_BEEF-vdW_in_eV_per_atom": "-1.181 (relaxed again to a c axis 10% longer than its ground state's)", "spread_of_the_formation_energy_over_BEEF-vdW's_ensemble_in_eV_per_atom": "0.166 (relaxed again to a c axis 10% longer than its ground state's)"}, "notes_on_the_results": {"notes": ["The crystal was relaxed again in BEEF-vdW, and its volume grew by 18.5%.", "Formation energy: −1.181 eV per atom, with a spread of 0.166, from grey Sn (space group Fd-3m) and Cl₂ molecules.", "In BEEF-vdW the crystal relaxed again to a c axis 10% longer than its ground state's. So a difference from a value for the ground state's structure may be partly the structure's."], "on_the_method": {"uncertainty_of_the_calculation": {"formation energy": "0.17 eV per atom"}}}, "run_times": {"this_calculation": ["VASP, BEEF-vdW single point (12 atoms, 16 k-points, light settings): 30 s on 16 vCPUs (Intel Xeon).", "The learned potential PET-OMat, finite-difference Hessian to precondition DFT's relaxation, 3 runs (12 atoms): 9 to 12 s each on 4 vCPUs (AMD EPYC), summing to 32 s.", "VASP, BEEF-vdW relaxation, 3 runs (12 atoms): from 2.2 min (16 k-points, 3 steps) to 4.5 min (16 k-points, 7 steps) on 16 vCPUs, summing to 11 min.", "VASP, BEEF-vdW single point with its error ensemble, 3 runs: from 30 s (2 atoms, 11×11×11 k-mesh) to 2.6 min (2 atoms, 1 k-point) on 16 vCPUs, summing to 4.7 min.", "Together these used 4.3 vCPU-hours."]}}